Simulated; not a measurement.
{"formula": "AgInS2", "space_group": "R-3m", "property": "point defect", "of": {"defect": "Ag on In's site"}, "method": {"name": "HSE06 supercell at one k-point, with the atoms held where r²SCAN left them after a search in PBEsol, and corrected for its size, with a higher spin's energy counted from its closed shell's by a second code", "program": "VASP 6.6.1, with our DFT code for the band gap and the permittivities, our DFT code for the step to the valence-band top, our DFT code for the energy of a higher spin against its closed shell, and pydefect 0.10.1 for the correction", "known_error": "This sort of defect wasn't checked systematically, but donors' levels deeper than 0.1 eV were 0.3 eV from measured ones on average, and anion vacancies' 0.5 eV. Any check of this hybrid's levels against measurement, here or in the notes, used r²SCAN's step from the supercell's highest filled level to the valence-band top. None was repeated with the hybrid's own step, which is used here. That step is calculated in our DFT code, and is taken to be the same in VASP. None of those checks against measurement had a state whose energy was counted from its closed shell's by a second code, as one is here."}, "notes": ["Charges from 0 to −4 were calculated, in a supercell of 48 atoms whose images lie 10.2 Å apart. There, at one mean-value k-point, away from Γ, VASP relaxed 14 defect structures with PBEsol, and then, with r²SCAN, the best at each charge that the defect held. A relaxation stops, often at its first step in the second functional, once it is predicted to gain under 4 meV more in the first or 8 meV in the second, and that gain is counted. One that runs out of steps may have up to 50 meV left. The size correction (after Kumagai and Oba) uses a static permittivity of 17 to 28 by axis. Across a direct gap of only 0.43 eV that permittivity may be too large, and so the correction too small.", "The remaining notes are on the crystal's structure and ground state.", "The measured crystal that matches it was made under high pressure, and may be only metastable at normal pressure.", "A real form can lie above another if it is made at high pressure or temperature. DFT can also misrank two forms, as r²SCAN puts rutile above anatase, and hcp Co above bcc.", "r²SCAN puts Cu's and Ag's filled d levels too high, so such a compound's gap is typically 0.6 to 1.1 eV too narrow, and can close."], "caution": "Some of these results are doubtful; see the notes after them.", "structure": {"cell": {"a": 3.787, "c": 19.266}, "sites": [["Ag", "3a", 0, 0, 0], ["In", "3b", 0, 0, 0.5], ["S", "6c", 0, 0, 0.2442]], "relaxed_in": "r²SCAN", "starting_structure": "a calculated one from the Materials Project"}, "values": {"host_band_gap_eV": 0.91, "stable_charges": [0, -1, -2], "further_charges_may_be_stable": true, "transition_levels": [{"charges": "0/-1", "above_valence_band_eV": null, "below_conduction_band_eV": null}, {"charges": "-1/-2", "above_valence_band_eV": null, "below_conduction_band_eV": null}]}, "ground_state": {"method": "r²SCAN", "program": "our DFT code", "energy_above_hull_meV_per_atom": 44, "magnetic_order": "none"}, "notes_on_the_results": {"notes": ["VASP then ran HSE06 on three of the defect's structures and on the perfect cell, with the atoms held. Those are the states that were stable in r²SCAN or might become so, and the hybrid hasn't tested any other charge. The valence-band top is the perfect cell's highest level, moved by HSE06's own step from its k-point to the true top, and the gap of 0.9 eV is HSE06's by our DFT code. The step from the perfect cell's highest filled level to the valence-band top is 0.19 eV, by two HSE06 runs in our DFT code on r²SCAN's structures: the perfect supercell at its one k-point, and the crystal's own cell on a k-mesh. Having only one k-point shifts that level, usually downwards through the exact exchange, and counting the step from it cancels that error.", "A carrier is widely spread in the hybrid. In so small a cell its exchange with itself and the size correction then make its level too deep, so that isn't settled. In our tests such acceptors came out 0.15 to 0.35 eV deeper than measured.", "As the Fermi level rises through the gap, the defect's charge goes from 0 to −1, then −2. (0/−1) isn't settled, and came out 0.27 eV above the valence-band top and 0.64 eV below the conduction-band bottom. (−1/−2) isn't settled, and came out 0.56 eV above the valence-band top and 0.35 eV below the conduction-band bottom. No positive state was found to be stable in the gap.", "Counting from the valence-band top, the study from r²SCAN's energies, in the same gap, has (0/−1) at 0.25 eV; (−1/−2) at 0.37 eV.", "At a charge of −2, it has 6 S at 2.59 to 2.90 Å, where In had 6 S at 2.65 Å. At a charge of −1, with one unpaired electron and 48% of the atoms' spin on one Ag and two S, it has 6 S at 2.54 to 2.85 Å, where In had 6 S at 2.65 Å. At a charge of 0, with two unpaired electrons and 57% of the atoms' spin on one Ag and six S, it has 6 S at 2.61 to 2.78 Å, where In had 6 S at 2.65 Å.", "Where a closed shell's last filled and first empty orbitals lay close in energy and were at least partly localised, our DFT code relaxed it in r²SCAN both without spin and as a triplet. For the charge of 0, where they lay 0.29 eV apart, the triplet puts a hole into the valence band, and so isn't counted as a state of the defect; its total energy is 0.08 eV higher than the closed shell's. With the true, wider gap the defect might hold such a triplet, so the spin at 0 is unsure in r²SCAN. Our DFT code then ran HSE06 on both spins, each held at its own structure in r²SCAN. The higher spin's energy is VASP's for the closed shell plus our DFT code's difference, and its atoms' spins are our DFT code's, by Hirshfeld's partition. In HSE06 the triplet at 0 is 0.16 eV higher than the closed shell, but the triplet is kept, since the other's wide orbital gains too much by exchange with itself in so small a cell. At the closed shell's structure instead, the triplet puts a carrier into a band. No state with opposed spins and no net moment was sought.", "At a charge of 0 a carrier has a wide orbital, which in so small a cell gains up to 0.14 eV too much by exchange with itself, so it may be bound that much less.", "Where Ag has a partly filled d or f shell, its levels are less sure, since its structures and spins are r²SCAN's, and a hybrid too can misplace such a shell. No run was made at a positive charge, since the search stops where PBEsol shows no level of the defect's own for more holes, so such a state isn't ruled out. Not every starting structure settled in the search for a distortion that traps a hole at a charge of −2, so a lower state at a charge of −1 may have been missed.", "These further numbers aren't settled. Another state at a charge of 0 isn't counted, since a carrier has a wide orbital, which in so small a cell gains too much by exchange with itself. If it is counted, then by HSE06's own states, at 0, −1 and −2, (0/−1) lies 0.43 eV above the valence-band top. The energy of so spread a hole depends on the cell. At its one k-point, the perfect crystal's highest filled level lies 0.19 eV below the valence-band top, and the hole gains up to 0.14 eV by exchange with itself.", "Each charge's spin was chosen in PBEsol, unless a triplet was run as above, and at a k-point that splits degenerate levels, so a higher one may be the true one. Only the nearest neighbours are listed, so longer bonds may be left out.", "The remaining notes are on the crystal's structure and ground state.", "The crystal lies 44 meV per atom above another structure of this formula, a measured one (COD 1509402) in space group I-42d."]}, "run_times": {"this_property": ["Our DFT code, r²SCAN single point (4 atoms, 108 k-points): 2 s on 4 vCPUs (AMD EPYC).", "Our DFT code, HSE06 single point with band energies (4 atoms, 196 k-points, bands at 2 k-points): 20 s on 16 vCPUs (AMD EPYC).", "Our DFT code, HSE06 single point (4 atoms, 196 k-points): 10 s on 16 vCPUs (AMD EPYC).", "Our DFT code, r²SCAN single point with band energies (4 atoms, 256 k-points, bands at 4 k-points): 3 s on 4 vCPUs (AMD EPYC).", "Our DFT code, r²SCAN DFPT Γ-point phonons, permittivity and Born charges with their ground state (4 atoms, 500 k-points, 2,916-point k-mesh for the density and further k-points of its own for the field's response): 32 s on 16 vCPUs (AMD EPYC).", "pydefect, finite-size charge corrections, 15 runs: 2 to 3 s each on 4 vCPUs, summing to 38 s.", "Our DFT code, r²SCAN relaxation of a supercell's atoms, to compare its spins, 2 runs (48 atoms, 1 k-point): 33 s (3 steps) and 7.0 min (spin-polarised, 7 steps) on 4 vCPUs (Intel Xeon).", "Our DFT code, HSE06 single point of a supercell, to compare its spins, 3 runs (48 atoms, 1 k-point): from 66 s to 2.1 min (spin-polarised) on 4 vCPUs (Intel Xeon), summing to 5.2 min.", "Our DFT code, HSE06 single point of the perfect supercell for the step to the valence-band top (48 atoms, 1 k-point): 16 s on 16 vCPUs (Intel Xeon).", "Our DFT code, HSE06 single point with band edges for the step to the valence-band top (4 atoms, 256 k-points): 14 s on 16 vCPUs (Intel Xeon).", "Its runs, timed or not, include those on the perfect crystal, and the semilocal search for the defect's structures."]}}